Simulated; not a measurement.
{"formula": "Sc6SiAs2S3", "space_group": "C2/m", "property": "orbital make-up of the electronic states", "method": {"name": "r²SCAN, with Löwdin's projections of the states", "program": "our DFT code", "known_error": "In our tests on 61 crystals, our DFT code and VASP agreed within 0.05 eV on a centre and 1 point on a share nine times in ten, but another choice of orbitals often changes a share by 10 to 60% of itself, and typically moves a centre by 0.1 eV, or by 0.3 for an early metal's d and 0.7 for a metal's p."}, "notes": ["Our DFT code projects the states on free atoms' orbitals, made orthogonal by Löwdin's method, and our own script averages over energy, so counts and shares are approximate.", "A shell's centre is the mean energy of the middle 80% of its filled states, over all its element's atoms, and its marks are the means around their 10% and 90% points. Its count includes its share of the bonds, so a formally empty shell has one too.", "Energies are from the Fermi level, and states are counted down to −17 eV. A shell may have gaps between its marks, so its centre is a mean and needn't be a level. Weight in a distant band can pull a mark far out, and the centre too.", "Densities of states are of both spins, and are converged to about 5%, except beside narrow peaks and in dips. Those at the Fermi level are averaged over about 0.1 eV, so beside a steep edge they take in its tail.", "The rest of the states lies in shells that aren't named, such as most elements' outer s, or in no orbital, as between the atoms. Most metals' empty p shells aren't projected on, so their neighbours' counts and shares take in part of that weight.", "The d shell of Sc is wide enough to take in part of the neighbours' states, so its weight in the filled states and at the Fermi level can be too high."], "values": {"filled_shells": {"Sc 3d": {"electrons_per_atom": 1.9, "centre_eV": -3.22, "lower_mark_eV": null, "upper_mark_eV": -0.6}, "Si 3p": {"electrons_per_atom": 3.4, "centre_eV": -2.11, "lower_mark_eV": -4.4, "upper_mark_eV": -1.2}, "As 4s": {"electrons_per_atom": 1.6, "centre_eV": -11.52, "lower_mark_eV": -12.0, "upper_mark_eV": -10.5}, "As 4p": {"electrons_per_atom": 4.1, "centre_eV": -3.33, "lower_mark_eV": -5.2, "upper_mark_eV": -2.1}, "S 3p": {"electrons_per_atom": 4.8, "centre_eV": -5.18, "lower_mark_eV": -6.3, "upper_mark_eV": -3.8}}, "states_at_the_fermi_level_per_eV_per_atom": 0.29, "mean_states_per_eV_per_atom_in_ranges_from_the_fermi_level": {"−1.5 to 0 eV": 0.21, "−0.3 to 0 eV": 0.25, "0 to 0.3 eV": 0.34, "0 to 1.5 eV": 0.69}, "shares_at_the_fermi_level_percent": {"Sc 3d": 82, "S 3p": 4, "As 4p": 4, "Si 3p": 3, "the rest": 6}, "states_at_the_fermi_level_per_eV_per_atom_of_its_element": {"Sc 3d": 0.47, "Si 3p": 0.1, "As 4s": 0.002, "As 4p": 0.07, "S 3p": 0.05}}, "structure": {"cell": {"a": 16.523, "b": 3.778, "c": 7.584, "beta": 103.41}, "sites": [["Sc", "4i", 0.1643, 0, 0.0806], ["Sc", "4i", 0.1667, 0, 0.5832], ["Sc", "4i", 0.499, 0, 0.2459], ["Si", "2a", 0, 0, 0], ["As", "4i", 0.3333, 0, 0.6664], ["S", "2c", 0, 0, 0.5], ["S", "4i", 0.3321, 0, 0.1675]], "relaxed_in": "r²SCAN", "starting_structure": "a calculated one from the Alexandria database"}, "ground_state": {"method": "r²SCAN", "program": "our DFT code", "energy_above_hull_meV_per_atom": 18, "magnetic_order": "none"}, "notes_on_the_results": {"notes": ["Part of Sc 3d lies far down, among the s bands, which pull its lower mark down to −8.2 eV, so that isn't given as a value.", "Within 1.5 eV of the Fermi level the density of states, per eV and atom and averaged over about 0.1 eV, is highest (1.31) at the upper end of that range. Within 1.5 eV of the Fermi level it is lowest (0.13) at −0.75 eV."]}, "run_times": {"this_property": ["Our DFT code, r²SCAN single point with density of states (12 atoms, 500 k-points, 2,916-point k-mesh for the density of states): 67 s on 16 vCPUs (AMD EPYC)."]}}